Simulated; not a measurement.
{"formula": "Mg2Au6Sn", "space_group": "C2/m", "property": "plasma frequency and Fermi velocity", "method": {"name": "r²SCAN", "program": "The DFT code and BoltzTraP2 26.3.1", "known_error": "In our tests on 28 metals, its plasma frequencies missed the measured ones by 13% in the median and were mostly too high, most of all in the magnets Fe and FeSn, at 1.7 and 2.6 times the measured."}, "notes": ["BoltzTraP2 interpolated the bands from 2684 irreducible k-points. The sums over the Fermi surface are at 300 K, without spin–orbit coupling. The plasma frequency is Drude's, unscreened. All electrons are taken to have one mean free path λ, which isn't calculated. Correlations that make electrons heavier are left out."], "structure": {"cell": {"a": 9.04, "b": 4.268, "c": 8.721, "beta": 104.54}, "sites": [["Mg", "4i", 0.3144, 0, 0.7568], ["Au", "4i", 0.011, 0, 0.3337], ["Au", "4i", 0.3356, 0, 0.44], ["Au", "4i", 0.3392, 0, 0.1091], ["Sn", "2a", 0, 0, 0]], "relaxed_in": "r²SCAN", "starting_structure": "a calculated one from the Alexandria database"}, "values": {"plasma_frequency_eV": 6.25, "rms_fermi_velocity_1e5_m_per_s": 10.2, "resistivity_times_mean_free_path_1e-16_ohm_m2": 13.5, "lowest_plasma_frequency_eV": 5.75, "highest_plasma_frequency_eV": 6.91, "resistivity_times_mean_free_path_along_best_axis_1e-16_ohm_m2": 11.3, "resistivity_times_mean_free_path_along_worst_axis_1e-16_ohm_m2": 15.8}, "ground_state": {"method": "r²SCAN", "program": "dft", "energy_above_hull_meV_per_atom": 62, "magnetic_order": "none"}, "notes_on_the_results": {"notes": ["The plasma frequency is 6.91 eV along [10−1], 6.04 along b and 5.75 at 2° from [101], with a root mean square of 6.25. On their own k-mesh, these sums have 0.26 states per eV and atom at the Fermi level.", "The resistivity times λ is 11.3 × 10⁻¹⁶ Ω m² at 8° from [10−1], 14.2 along b and 15.8 at 10° from [101], with a harmonic mean of 13.5."]}, "run_times": {"this_property": ["r²SCAN single point with band energies, 9 runs (9 atoms, 288 k-points): from 13 s (bands at 320 k-points) to 37 s (bands at 894 k-points) on 16 vCPUs, summing to 3.5 min.", "BoltzTraP2, band interpolation and Boltzmann transport, 4 runs (9 atoms, 5 bands): from 11 s (352 irreducible k-points) to 71 s (2,684 irreducible k-points) on 4 vCPUs (AMD EPYC), summing to 2.0 min.", "Together these used 63 vCPU-minutes."]}}